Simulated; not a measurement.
{"formula": "Ca0.75La0.25VO3", "space_group": "Pnma", "property": "random alloy", "of": {"alloy": "Ca1-xLaxVO3", "x": 0.25}, "method": {"name": "r²SCAN+U (U = 1 eV on V) on a special quasirandom cell of 80 atoms, at 0 K and without the entropy of mixing", "program": "The DFT code, and icet 4.0 for the arrangement", "known_error": "We have no test on such alloys, and in our tests on eight alloys of two metals, the mixing energy missed the measured or fitted one by 17 meV per atom on average, and by 48 in Cu–Au."}, "notes": ["In our tests two codes' mixing energies differed by up to 1.3 meV per atom, which here would be 0.03 eV in the interaction parameter.", "r²SCAN+U can choose the wrong magnetic order for an end member, or give one to a crystal that really has none.", "The cell holds only 4 La atoms, so it is a rough stand-in for a random alloy.", "The formation energy is relative to fcc Ca, double hcp La, V's fitted energy and O₂'s fitted energy."], "caution": "Some of these results are doubtful; see the notes after them.", "values": {"mixing_energy_meV_per_atom": -9.0, "interaction_parameter_eV_per_shared_site": -0.241, "formation_energy_eV_per_atom": -3.033, "net_spin_moment_μB_per_atom": 0.0, "mean_sizes_of_spin_moments_in_atomic_spheres_μB": {"V": 0.94}, "density_g_per_cm3": 4.9, "volume_Å3_per_atom": 11.1, "volume_above_vegards_law_percent": 0.0}, "structure": {"cell": {"a": 5.368, "b": 7.719, "c": 5.358}, "sites": [[{"Ca": 0.75, "La": 0.25}, "4c", 0.0306, 0.25, 0.4957], ["V", "4a", 0, 0, 0], ["O", "4c", 0.485, 0.25, 0.566], ["O", "8d", 0.2218, 0.533, 0.7082]], "relaxed_in": "r²SCAN+U", "starting_structure": "one between the relaxed CaVO3 and LaVO3, both begun in the structure of CaVO3, which is a calculated one from the Materials Project"}, "ground_state": {"method": "r²SCAN+U", "program": "dft", "energy_above_hull_meV_per_atom": 0}, "notes_on_the_results": {"notes": ["The cell has no gap in r²SCAN+U, so HSE06 wasn't run.", "Among measured and predicted phases the hull is of CaVO3 (P2_1/c) and CaLaV2O6 (Pmn2_1), and lies 7 meV per atom below the end members in this structure, from which the mixing energy is taken. The alloy lies below that hull.", "The mixing energy takes the end members on the cell's own k-points, and would be −9.0 meV per atom with them on their usual meshes. In our tests on small cells of metals, the k-points left errors of up to 4 meV per atom in the mixing energy.", "The cell's spins were started in the antiferromagnetic order that was found for CaVO3, with its ions' orbitals filled as in the end members. No other start was tried, so a lower state may exist, and a real alloy's spins may be disordered. The mixing energy is taken from each end member's own lowest state, which for LaVO3 is antiferromagnetic.", "The cell comes out as a metal with its U, which suits insulators: a U favours moments, and an order of charges or orbitals that would open a gap can be missed.", "A U can give moments to a compound with one d electron that really has none, as it does the metal SrVO₃, and VO₂, whose ions really pair. An end member here has similarly small moments, so the alloy's values may share that doubt.", "The structure is the supercell's average, in CaVO3's symmetry, and the atoms lie up to 0.10 Å from its sites. A learned potential took the relaxation's first steps, and DFT finished it."]}, "run_times": {"this_property": ["r²SCAN+U single point, 15 runs (20 atoms): from 11 s (36 k-points, light settings) to 48 s (24 k-points, spin-polarised, light settings) on 4 vCPUs (AMD EPYC), summing to 6.3 min.", "r²SCAN+U single point, 42 runs (spin-polarised): from 10 s (20 atoms, 192 k-points, light settings) to 6.0 min (80 atoms, 48 k-points) on 16 vCPUs, summing to 24 min.", "r²SCAN+U single point (80 atoms, 5×5×5 k-mesh, spin-polarised): 10 min on 32 vCPUs (AMD EPYC).", "r²SCAN+U search for the lowest filling of the orbitals, 5 runs (20 atoms, spin-polarised, light settings): from 15 s to 8.1 min (both of those: 18 k-points) on 4 vCPUs (AMD EPYC), summing to 20 min.", "r²SCAN+U relaxation, 10 runs (spin-polarised): from 18 s (20 atoms, 96 k-points, 10 steps) to 6.1 min (80 atoms, 3×3×3 k-mesh, 5 steps) on 16 vCPUs, summing to 18 min.", "r²SCAN+U single point with band energies, 6 runs (20 atoms, spin-polarised): from 16 s (200 k-points, bands at 10 k-points) to 41 s (150 k-points, bands at 144 k-points) on 16 vCPUs (AMD EPYC), summing to 3.0 min.", "The learned potential PET-OMat, first guess at the structure, which DFT may not use (20 atoms): 9 s on 4 vCPUs (AMD EPYC).", "The learned potential PET-OMat, relaxations of the shaken end members, with the choice of their supercell (80 atoms): 37 s on 4 vCPUs (AMD EPYC).", "icet and the learned potential PET-OMat, search for a special quasirandom structure, and its relaxation to start DFT from (80 atoms): 41 s on 4 vCPUs (AMD EPYC).", "r²SCAN+U relaxation, unconverged (80 atoms, 3×3×3 k-mesh, spin-polarised, 6 steps): 10 min on 16 vCPUs (AMD EPYC).", "Together these used 22 vCPU-hours.", "Its runs, timed or not, include those on its pure end members."]}}